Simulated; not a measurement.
{"formula": "Na2HgCdF8", "space_group": "P-1", "property": "plasma frequency and Fermi velocity", "method": {"name": "r²SCAN", "program": "The DFT code and BoltzTraP2 26.3.1", "known_error": "In our tests on 28 metals, its plasma frequencies missed the measured ones by 13% in the median and were mostly too high, most of all in the magnets Fe and FeSn, at 1.7 and 2.6 times the measured."}, "notes": ["BoltzTraP2 interpolated the bands from 1837 irreducible k-points. The sums over the Fermi surface are at 300 K, without spin–orbit coupling. The plasma frequency is Drude's, unscreened. All electrons are taken to have one mean free path λ, which isn't calculated. Correlations that make electrons heavier are left out.", "These are the figures of the magnetic order that is given, and can change much with that order.", "The remaining notes are on the crystal's structure and ground state.", "Without a U, r²SCAN can turn an insulating oxide or halide with moments into a metal.", "r²SCAN can give a metal moments that are too large, or that the real one lacks, and can choose the wrong order."], "caution": "Some of these results are doubtful; see the notes after them.", "values": {"plasma_frequency_eV": 0.38, "rms_fermi_velocity_1e5_m_per_s": 0.8, "resistivity_times_mean_free_path_1e-16_ohm_m2": 300, "lowest_plasma_frequency_eV": 0.09, "highest_plasma_frequency_eV": 0.63, "resistivity_times_mean_free_path_along_best_axis_1e-16_ohm_m2": 116, "resistivity_times_mean_free_path_along_worst_axis_1e-16_ohm_m2": null, "spin_polarisation_of_current_percent": 100}, "structure": {"cell": {"a": 3.86, "b": 5.425, "c": 7.762, "alpha": 83.59, "beta": 88.55, "gamma": 83.7}, "sites": [["Na", "2i", 0.4986, 0.4929, 0.2597], ["Hg", "1a", 0, 0, 0], ["Cd", "1b", 0, 0, 0.5], ["F", "2i", 0.0437, 0.2469, 0.2745], ["F", "2i", 0.0586, 0.2268, 0.7756], ["F", "2i", 0.4399, 0.7596, 0.9774], ["F", "2i", 0.4635, 0.766, 0.4705]], "relaxed_in": "r²SCAN", "starting_structure": "a calculated one from the Alexandria database"}, "ground_state": {"method": "r²SCAN", "program": "dft", "energy_above_hull_meV_per_atom": 34, "magnetic_order": "ferrimagnetic", "kind_of_order_is_decided_in_this_method": false}, "notes_on_the_results": {"notes": ["The plasma frequency is 0.63 eV at 19° from [10−1], 0.19 at 23° from the normal to the ac plane and 0.09 at 15° from [111], with a root mean square of 0.38.", "The resistivity times λ is 116 × 10⁻¹⁶ Ω m² at 19° from [10−1], 884 at 23° from the normal to the ac plane and 4100 at 16° from [111], with a harmonic mean of 300. A product of over 999 isn't given as a value, since it is only rough, and the k-mesh's noise can make it far too low.", "The mean plasma frequency is 0.38 eV for the spin of the positive moments and 0.00 eV for the spin of the negative moments, which add in squares. In these sums the two spins have 0.12 and 0.00 states per eV and atom. With one relaxation time, the current's spin polarisation is 100%, in favour of the spin of the positive moments.", "A plasma frequency under 0.2 eV may be mostly the k-mesh's noise.", "The remaining notes are on the crystal's structure and ground state.", "The ground state's Fermi level lies about 0.2 eV above a gap of about 0.3 eV, with 1 electron between them for every 12 atoms, and about 0.3 eV below a gap of about 0.4 eV, with 1 hole between them for every 12 atoms."]}, "run_times": {"this_property": ["r²SCAN single point with band energies, 12 runs (12 atoms, 640 k-points, spin-polarised): from 25 s (bands at 320 k-points) to 85 s (bands at 612 k-points) on 16 vCPUs, summing to 8.4 min.", "BoltzTraP2, band interpolation and Boltzmann transport, 3 runs (12 atoms, 2 bands): from 3 s (242 irreducible k-points) to 18 s (1,837 irreducible k-points) on 4 vCPUs (AMD EPYC), summing to 26 s.", "Together these used 2.3 vCPU-hours."]}}